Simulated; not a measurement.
{"formula": "Sr2Cr3O8", "space_group": "P-1", "property": "dielectric response", "method": {"name": "r²SCAN+U (U = 1 eV on Cr) finite displacements for the vibrations and the Born charges, by forces and Berry phases, and HSE06 perturbation theory for the electronic permittivity, at 0 K, in its magnetic order", "program": "dft", "known_error": "In our tests of this method on magnetic insulators in which HSE06 gave a value, most of them with a U, the electronic permittivity was typically 5% from the measured one (12 crystals, whose mean errors reached 10%), and the static one typically 7% (15, many measured at room temperature, whose mean errors reached 21%)."}, "notes": ["Perturbation theory here doesn't take r²SCAN with spin, so the electronic permittivity is HSE06's, on the same structure.", "The indices and the reflectance, at normal incidence, hold well below the gap and above the vibrations, and the polarisability is by Clausius and Mossotti's relation. A single permittivity is a mean over directions, and the single index and the reflectance follow from the mean electronic permittivity. The principal indices are listed lowest first, and the birefringence is their spread.", "Tensors have x along a and y in the plane of a and b, and a Born tensor is that of the atom at its site's listed position, with a row for each direction of the field. An element's sites are numbered in the structure's order.", "The listed frequencies are harmonic, at Γ and transverse, with each degenerate set given once. Stability away from Γ wasn't calculated.", "The remaining notes are on the crystal's structure and ground state.", "r²SCAN+U can choose the wrong magnetic order, or give one to a crystal that really has none.", "With a U, an order of the d orbitals can distort a crystal far more than it really does."], "caution": "Some of these results are doubtful; see the notes after them.", "structure": {"cell": {"a": 5.065, "b": 5.984, "c": 6.46, "alpha": 63.52, "beta": 72.38, "gamma": 89.98}, "sites": [["Sr", "2i", 0.1762, 0.7194, 0.5519], ["Cr", "1a", 0, 0, 0], ["Cr", "2i", 0.4895, 0.2609, 0.9973], ["O", "2i", 0.1106, 0.6963, 0.1743], ["O", "2i", 0.1231, 0.121, 0.1923], ["O", "2i", 0.4017, 0.0902, 0.8114], ["O", "2i", 0.4806, 0.5845, 0.796]], "relaxed_in": "r²SCAN+U (U = 1 eV on Cr)", "starting_structure": "a guess, made by putting other elements into a known structure and scaling its cell"}, "values": {"static_permittivity": 15.1, "electronic_permittivity": 4.78, "ionic_permittivity": 10.3, "refractive_index": 2.19, "principal_refractive_indices": [1.894, 2.281, 2.354], "birefringence": 0.46, "reflectance_below_the_gap": 0.139, "electronic_polarisability_Å3_per_formula_unit": 21.9, "static_permittivity_tensor": [[18.2, 2.2, 0.4], [2.2, 16.8, -2.0], [0.4, -2.0, 10.2]], "electronic_permittivity_tensor": [[5.25, -0.12, -0.01], [-0.12, 5.39, -0.43], [-0.01, -0.43, 3.69]], "born_charges_e": [{"site": "Sr", "mean": 2.76, "tensor": [[2.24, -0.18, -0.03], [-0.09, 2.27, -0.61], [-0.05, -0.05, 3.77]]}, {"site": "Cr1", "mean": 4.78, "tensor": [[7.25, -0.31, 2.45], [0.08, 5.03, 0.15], [0.73, -0.62, 2.08]]}, {"site": "Cr2", "mean": 3.63, "tensor": [[3.76, 0.43, -0.91], [0.48, 4.98, -0.63], [-0.57, -0.43, 2.16]]}, {"site": "O1", "mean": -2.21, "tensor": [[-2.65, 0.56, -0.49], [0.62, -2.17, 0.7], [0.06, 0.66, -1.8]]}, {"site": "O2", "mean": -2.35, "tensor": [[-3.17, -0.71, 0.56], [-0.95, -1.97, -0.32], [0.45, -0.23, -1.9]]}, {"site": "O3", "mean": -2.17, "tensor": [[-2.46, -0.23, 0.18], [-0.21, -2.45, 0.06], [0.26, 0.05, -1.61]]}, {"site": "O4", "mean": -2.05, "tensor": [[-1.34, 0.29, -0.53], [0.11, -3.16, 0.73], [-0.52, 0.33, -1.66]]}], "infrared_active_frequencies_cm-1": [124, 149, 185, 225, 233, 284, 312, 354, 372, 393, 424, 475, 484, 496, 556, 588, 630, 655], "permittivity_that_each_adds": [0.23, 0.53, 1.41, 1.02, 0.55, 1.87, 0.4, 0.3, 1.19, 0.92, 0.09, 0.37, 0.35, 0.09, 0.33, 0.24, 0.12, 0.28], "other_optical_frequencies_cm-1": [141, 144, 156, 218, 243, 275, 295, 354, 382, 404, 427, 446, 487, 525, 556, 602, 642, 692], "highest_polar_longitudinal_frequency_cm-1": 767}, "ground_state": {"method": "r²SCAN+U", "program": "dft", "energy_above_hull_meV_per_atom": 85, "magnetic_order": "ferromagnetic", "kind_of_order_is_decided_in_this_method": false}, "notes_on_the_results": {"notes": ["Of the 10.3 that the ions add to the mean permittivity, 1.87 comes from the vibration at 284 cm⁻¹ (kinetic energy 77% O and 18% Cr), 1.41 from that at 185 cm⁻¹ (46% Sr, 36% O and 17% Cr) and 1.19 from that at 372 cm⁻¹ (64% O and 35% Cr). The lowest vibration that adds 0.1 or more is at 124 cm⁻¹ (53% Sr, 35% Cr and 11% O), and adds 0.23. The polar vibrations' mean frequency, weighted by what each adds and taken over inverse squares, is 253 cm⁻¹.", "The lowest optical vibration's kinetic energy is 53% Sr, 35% Cr and 11% O, and the highest one's 94% O.", "Where the gap without exact exchange is narrow or closed, as it is here, HSE06's electronic permittivity can be far off.", "The structure's symmetry forbids piezoelectricity.", "For comparison, the crystal was relaxed again and calculated wholly in PBEsol, with a U of 2.8 eV on Cr. Its volume there is 1.0% smaller. Its gap on the k-mesh is then 0.41 eV. That gives a mean electronic permittivity of 7.30 and a static one of 17.0, with the lowest vibration at 125 cm⁻¹. That relaxation, and any run in PBEsol with phonons or Berry phases, count in this record's times, but not in its values.", "The remaining notes are on the crystal's structure and ground state.", "The crystal's relaxation began in space group C2/m with 13 atoms in the primitive cell, and didn't keep that symmetry.", "The magnetic order is undecided, since the lowest states are too close to rank with confidence.", "The gap depends on the order: in r²SCAN+U and on the same k-points, another state, with opposed spins and no net moment, has a gap that is 0.16 eV wider.", "In our tests on oxides of tetravalent or pentavalent Cr, so narrow a gap in r²SCAN with a U was typically a quarter of HSE06's. So it may be several times too narrow, though the only one that we could set against measurement was too wide."]}, "run_times": {"this_property": ["r²SCAN+U finite-difference Γ-point phonons with their ground state (13 atoms, 240 k-points, spin-polarised): 16 min on 16 vCPUs (Intel Xeon).", "r²SCAN+U single point with Berry-phase polarisation, 40 runs (13 atoms, 336 k-points, spin-polarised): 31 s to 1.9 min each on 16 vCPUs, summing to 40 min.", "HSE06 single point (13 atoms, 64 k-points, spin-polarised): 4.9 min on 16 vCPUs (Intel Xeon).", "HSE06 DFPT permittivity and Born charges with their ground state (13 atoms, 64 k-points, further k-points of its own for the field's response, spin-polarised): 10 min on 32 vCPUs (Intel Xeon).", "PBEsol+U single point, 7 runs (13 atoms, spin-polarised): from 8 s (36 k-points, light settings) to 24 s (64 k-points) on 4 vCPUs, summing to 1.8 min.", "PBEsol+U single point (13 atoms, 288 k-points, spin-polarised): 19 s on 16 vCPUs (AMD EPYC).", "PBEsol+U search for the lowest filling of the orbitals, 2 runs (13 atoms, 3×3×3 k-mesh, spin-polarised, light settings): 11 to 61 s each on 4 vCPUs (AMD EPYC).", "PBEsol+U relaxation, 2 runs (13 atoms, spin-polarised): 17 s (280 k-points, 2 steps) and 29 s (120 k-points, 9 steps) on 16 vCPUs (AMD EPYC).", "PBEsol+U single point with band energies, 3 runs (13 atoms, 280 k-points, spin-polarised): from 17 s (bands at 45 k-points) to 25 s (bands at 397 k-points) on 16 vCPUs (AMD EPYC), summing to 60 s.", "PBEsol+U DFPT Γ-point phonons, permittivity and Born charges with their ground state (13 atoms, 280 k-points, further k-points of its own for the field's response, spin-polarised): 5.8 min on 16 vCPUs (Intel Xeon).", "Together these used 24 vCPU-hours."]}}